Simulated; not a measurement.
{"formula": "Fe5Ga2B2", "space_group": "Cmce", "property": "surface energy and work function", "of": {"face": "(1 0 0)", "termination": "Ga, with 2 Fe at 1.55 Å beneath it as cut"}, "method": {"name": "r²SCAN on a slab", "program": "dft", "known_error": "In our r²SCAN tests on four faces of Fe and Ni, work functions were 0.25 to 1.0 eV too low, and Fe's mean surface energy matched measurement; other magnets' are untested."}, "notes": ["The slab was started in the crystal's magnetic order, and no other was tried at the face.", "The surface stress is rough: in our test on one face of a metal, it went from 0.8 to 1.9 N/m with the mesh and the thickness.", "The moments are sizes, for each element's outermost atoms, however deep those lie. Each is within a sphere whose radius is about 0.4 of its atom's shortest bond, so a change in that bond at the face changes the value by that alone.", "The slab is bare and stoichiometric. A learned potential (PET-OMat) chose its cut and starting positions, from which r²SCAN relaxed it. A reconstruction may have been missed, and no other thickness was tried.", "The remaining notes are on the crystal's structure and ground state.", "r²SCAN puts the magnetic metals Cr, Fe and Co too low in energy beside many of their compounds, so one that has been made can seem unstable, most of all where that element is among its competing phases.", "r²SCAN can give a metal moments that are too large, or that the real one lacks, and can choose the wrong order."], "structure": {"cell": {"a": 12.871, "b": 5.538, "c": 5.473}, "sites": [["Fe", "4a", 0, 0, 0], ["Fe", "16g", 0.1067, 0.173, 0.3228], ["Ga", "8d", 0.2272, 0, 0], ["B", "8f", 0, 0.1168, 0.6145]], "relaxed_in": "r²SCAN", "starting_structure": "a calculated one from the Alexandria database", "slab": {"atoms": 36, "thickness_A": 12.9, "surface_cell": {"a": 5.47, "b": 5.54, "gamma": 90.0}}}, "values": {"surface_energy_J_per_m2": 1.44, "work_function_eV": 4.34, "tensile_surface_stress_averaged_over_directions_N_per_m": 0.8, "outer_atoms_move_out_from_slab_middle_A": {"Ga": -0.19}, "moment_within_spheres_of_topmost_atoms_μB": {"Fe": 2.28}, "their_moment_within_spheres_in_the_crystal_μB": {"Fe": 2.22}}, "ground_state": {"method": "r²SCAN", "program": "dft", "energy_above_hull_meV_per_atom": 74, "magnetic_order": "antiferromagnetic"}, "notes_on_the_results": {"notes": ["The cut breaks 26.4 Fe–Ga (2.54 Å) and 26.4 Ga–Ga (2.80 to 2.83 Å) bonds per nm², for the two new faces together."]}, "run_times": {"this_property": ["The learned potential PET-OMat, first guess at the structure, which DFT may not use (36 atoms): 9 s on 4 vCPUs (Intel Xeon).", "The learned potential PET-OMat, screening and relaxations of candidate slabs, 5 runs: from 9 s (at most 96 atoms) to 3.6 min (at most 112 atoms, 5 faces) on 16 vCPUs (Intel Xeon), summing to 8.4 min.", "r²SCAN relaxation in a fixed cell (36 atoms, 49 k-points, spin-polarised, cell with vacuum, 5 steps): 6 s on one H100 GPU.", "r²SCAN single point (36 atoms, 100 k-points, spin-polarised, cell with vacuum): 6 s on one H100 GPU.", "r²SCAN single point (36 atoms, 600 k-points, spin-polarised): 66 s on 16 vCPUs (AMD EPYC).", "r²SCAN relaxation in a fixed cell, 3 runs (21 k-points, spin-polarised, cell with vacuum): from 4.1 min (72 atoms, 7 steps) to 22 min (108 atoms, 6 steps) on 16 vCPUs (Intel Xeon), summing to 36 min.", "r²SCAN single point, 5 runs (spin-polarised): from 1.7 min (36 atoms, 600 k-points) to 23 min (108 atoms, 40 k-points, cell with vacuum) on 16 vCPUs (Intel Xeon), summing to 48 min.", "Together these used 25 vCPU-hours and 11 s of an H100.", "These runs were for 4 cuts of its faces together."]}}